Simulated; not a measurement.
{"formula": "GdPS", "space_group": "Pnma", "property": "Mössbauer parameters", "of": {"nucleus": "155Gd"}, "method": {"name": "r²SCAN", "program": "dft", "known_error": "In our tests its isomer shifts missed 17 measured ones by 0.02 mm/s on average, of a range of 0.7."}, "notes": ["The parameters are for atoms at rest. Velocities are for the γ ray of 86.5 keV. The coupling is eQVzz, for the ground level's tabulated quadrupole moment Q of +1270 mb (Stone, IAEA, INDC(NDS)-0833, 2021). A site's number counts its element's sites in the structure's order.", "The isomer shift is against a source in SmPd₃, from the density at the nucleus by a straight line that is fitted to the measured shifts of 17 sites. Thirteen of those sites are in closely related silicides, and none is in an oxide. In our tests on three metals, Vzz was 0.4 to 1.6 times the measured one.", "Spin–orbit coupling is left out, which can move the gradients at and beside Gd. In our tests it moved some heavy elements' by next to nothing, and Bi's in Bi₂Se₃ by over half.", "The gradients are those of the magnetic state, whose order, uneven filling of the orbitals or slight distortion can give a site a gradient or an asymmetry that the structure's symmetry forbids.", "The remaining notes are on the crystal's structure and ground state.", "r²SCAN can choose the wrong magnetic order, or give one to a crystal that really has none."], "caution": "The crystal's structure or ground state is in some doubt; see the notes after the results.", "structure": {"cell": {"a": 5.442, "b": 5.391, "c": 16.828}, "sites": [["Gd", "4c", 0.0133, 0.25, 0.1475], ["Gd", "4c", 0.4852, 0.25, 0.8621], ["P", "8d", 0.2011, 0.5408, 0.9971], ["S", "4c", 0.0096, 0.25, 0.317], ["S", "4c", 0.4865, 0.25, 0.6889]], "relaxed_in": "r²SCAN", "starting_structure": "a measured one from the Crystallography Open Database"}, "values": {"sites": {"Gd1": {"isomer_shift_mm_per_s": 0.58, "quadrupole_coupling_mm_per_s": 3.16, "Vzz_1e21_V_per_m2": 7.18, "asymmetry": 0.16, "Vzz_axis": "at 76° to its shortest bond (to S)"}, "Gd2": {"isomer_shift_mm_per_s": 0.6, "quadrupole_coupling_mm_per_s": 2.99, "Vzz_1e21_V_per_m2": 6.8, "asymmetry": 0.57, "Vzz_axis": "along c (towards a neighbouring S)"}}, "mean_isomer_shift_mm_per_s": 0.59}, "ground_state": {"method": "r²SCAN", "program": "dft", "energy_above_hull_meV_per_atom": 0, "magnetic_order": "antiferromagnetic"}, "notes_on_the_results": {"notes": ["No hyperfine field is given, since in our tests at Eu and Gd its contact part was 3 to 8 times the whole measured field.", "The remaining notes are on the crystal's structure and ground state.", "Learned potentials relaxed some other structures of this formula and put them higher, and DFT didn't calculate them, so one may still be lower.", "At its size, the gap in r²SCAN is typically 20 to 40% too narrow, by our tests, and can be under half the real one."]}, "run_times": {"this_property": ["r²SCAN single point with electric field gradients (48 atoms, 48 k-points, spin-polarised): 93 s on 16 vCPUs (AMD EPYC)."]}}